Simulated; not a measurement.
{"formula": "HfCl3", "space_group": "P6_3/mcm", "property": "optical response and colour of a metal", "method": {"name": "r²SCAN+rVV10", "program": "dft", "known_error": "In our tests on 21 metals, its reflectance near 633 nm missed the measured one by 4 percentage points in the median, but by 19 to 28 in copper, TiN and AuAl₂, and in an earlier test by 38 in VN."}, "notes": ["The spectrum is that of independent particles, without local fields or spin–orbit coupling. The free electrons' damping isn't calculated, but taken as 0.1 eV. The transitions between bands are smeared by 0.1 eV, and their lifetimes, which would smooth peaks and dips, are left out.", "A reflectance is a flat surface's at normal incidence, and the colour is that of its mirror reflection in daylight. They and ε are means over polarisations. The film is free-standing and has that mean ε, and the sunlight is AM1.5G. The sphere is far smaller than the wavelength, and a value for a range is a mean over photon energy. The dip is the lowest clear local minimum from 390 to 750 nm, and its place is only rough.", "The lowest plasmon is taken as the first energy at which ε₁ rises through zero with an ε₂ under 2, or under 5 if that zero is sharp. The strongest peak of energy loss can lie far higher."], "caution": "Some of these results are doubtful; see the notes after them.", "structure": {"cell": {"a": 6.324, "c": 5.927}, "sites": [["Hf", "2b", 0, 0, 0], ["Cl", "6g", 0.3219, 0, 0.25]], "relaxed_in": "r²SCAN+rVV10", "starting_structure": "a calculated one from the Alexandria database"}, "values": {"unscreened_plasma_energy_of_free_electrons_eV": 2.93, "least_unscreened_plasma_energy_over_polarisations_eV": 0.34, "polarisation_of_plasmon_and_onset": "along c", "lowest_plasmon_eV": 2.57, "interband_onset_eV": 0.52, "width_of_clear_window_above_plasmon_eV": 2.95, "reflectance_percent": {"450 nm": 9, "550 nm": 35, "633 nm": 37, "650 nm": 37}, "permittivity_at_633_nm": {"ε1": 1.6, "ε2": 0.15}, "dip_in_reflectance": {"wavelength_nm": 430, "reflectance_percent": 8}, "interband_ε2": {"0.5 eV": 0.38, "0.75 eV": 0.31, "1 eV": 0.14, "1.25 eV": 0.08, "1.5 eV": 0.06, "2 eV": 0.04, "3 eV": 0.11, "5 eV": 0.13}, "colour_CIELAB": {"L*": 65, "a*": -9, "b*": 42, "C*": 42}, "sunlight_absorbed_by_an_opaque_piece_percent": 68, "daylight_through_a_10_nm_film_percent": 98, "width_of_hyperbolic_range_eV": 2.21, "absorption_of_a_small_sphere_in_water_um2_per_um3": {"400 to 700 nm": 18, "700 to 1350 nm": 3.6}, "mean_interband_ε2_from_800_to_2500_nm": 0.2}, "ground_state": {"method": "r²SCAN+rVV10", "program": "dft", "energy_above_hull_meV_per_atom": 38, "magnetic_order": "none"}, "notes_on_the_results": {"notes": ["The free electrons' plasma energy is 2.93 eV (0.3 across c and 5.1 along c). The plasmon is given for light polarised along c, where the crystal conducts best. With the transitions between bands, the lowest plasmon lies at 2.57 eV, where that polarisation's ε₁ rises through zero and ε₂, with the free electrons' part, is 0.17. By axis, the lowest plasmons are: none under 8 eV (a zero at 0.14 eV is too damped) across c and 2.57 eV along c.", "Up to 8 eV, the mean ε₂ of the transitions between bands has local peaks of 0.49 at 0.6 eV and 5.1 at 5.6 eV. For light polarised along c, the ε₂ of the transitions between bands first reaches 1 at 0.52 eV. It stays under 1 from the plasmon up to 5.52 eV, which is a clear window of 2.95 eV.", "At 633 nm, by axis, ε is 3.8 + 0.05i across c and −2.9 + 0.37i along c. Depending on the polarisation, it reflects 10% across c and 90% along c, a contrast of 79 points by the unrounded values.", "Between 0.5 and 5 eV, a small sphere of it in water absorbs with its most prominent peak at 1.88 eV, where its cross-section for each volume is 163 μm² per μm³ and ε is −3.5 + 0.41i for the polarisation that absorbs most. The sphere's plasmon needs ε₁ near −3.5 and a small ε₂.", "From 0.3 eV, the lowest energy that is looked at, to 2.51 eV the crystal is hyperbolic: ε₁ is negative for one polarisation and positive for another, and in both larger in size than ε₂. The loss matters least at 1.51 eV, where ε is 3.7 + 0.06i across c and −7.6 + 0.79i along c. Its upper end is set by the negative ε₁, and just beyond it ε is −0.17 + 0.18i along c.", "Local fields would change ε most for light polarised perpendicular to its chains. Its free electrons move almost only along one direction. Such a metal often opens a gap by a Peierls distortion, which needs a larger cell or less symmetry than the relaxation allows.", "The remaining notes are on the crystal's structure and ground state.", "The ground state's bands, in r²SCAN+rVV10, touch or overlap only slightly, and that functional can close a real gap.", "Spin–orbit coupling takes the ground state's density of states at the Fermi level from 0.10 to 0.16 per eV per atom."]}, "run_times": {"this_property": ["r²SCAN+rVV10 single point with independent-particle optics (8 atoms, 6×6×6 k-mesh, 115 bands, k·p interpolation between the k-points): 1.7 min on 4 vCPUs (Intel Xeon)."]}}